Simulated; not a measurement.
{"formula": "Ag6Br5F", "space_group": "P3m1", "property": "effective masses", "method": {"name": "r²SCAN+rVV10 without spin–orbit coupling or phonons, as the bare bands' conductivity masses, averaged over each edge's carriers at 300 K", "program": "The DFT code and BoltzTraP2 26.3.1"}, "notes": ["A carrier's mass is the harmonic mean over directions.", "The distance to the next band is the least at one k-point, among the states within 0.1 eV of the edge.", "Spin–orbit coupling splits a degenerate valence top, and can make the holes' density-of-states mass lighter.", "Values are capped at 50 mₑ. A heavier mass is only rough, and the interpolation's noise can make it far too light.", "The remaining notes are on the crystal's structure and ground state.", "r²SCAN+rVV10 puts Cu's and Ag's filled d levels too high, so such a compound's gap is typically 1 to 2 eV too narrow, and can close."], "caution": "Some of these results are doubtful; see the notes after them.", "structure": {"cell": {"a": 4.275, "c": 19.104}, "sites": [["Ag", "1a", 0, 0, 0], ["Ag", "1a", 0, 0, 0.2912], ["Ag", "1a", 0, 0, 0.6446], ["Ag", "1b", "1/3", "2/3", 0.0876], ["Ag", "1b", "1/3", "2/3", 0.7299], ["Ag", "1c", "2/3", "1/3", 0.3866], ["Br", "1a", 0, 0, 0.147], ["Br", "1a", 0, 0, 0.4368], ["Br", "1a", 0, 0, 0.791], ["Br", "1b", "1/3", "2/3", 0.5855], ["Br", "1b", "1/3", "2/3", 0.9425], ["F", "1c", "2/3", "1/3", 0.2662]], "relaxed_in": "r²SCAN+rVV10", "starting_structure": "a calculated one, made by putting other elements into a structure from the Materials Project or the Crystallography Open Database and relaxing it with the learned potential PET-OMat"}, "values": {"electron_mass_mₑ": 0.33, "electron_masses_by_direction_mₑ": {"in the ab plane": 0.36, "along c": 0.29}, "electron_density_of_states_mass_mₑ": 0.32, "effective_density_of_conduction_states_at_300_K_per_cm3": 4.5e+18, "conduction_bottom_at": "Γ", "distance_to_the_next_conduction_band_eV": 0.81, "hole_mass_mₑ": 1.8, "hole_masses_by_direction_mₑ": {"in the ab plane": 1.2, "along c": "over 50"}, "hole_density_of_states_mass_mₑ": 3.0, "effective_density_of_valence_states_at_300_K_per_cm3": 1.3e+20, "valence_top_at": "A", "distance_to_the_next_valence_band_eV": 0.0}, "ground_state": {"method": "r²SCAN+rVV10", "program": "dft", "energy_above_hull_meV_per_atom": 99, "magnetic_order": "none"}, "notes_on_the_results": {"notes": ["The valence band comes within 0.02 eV of its top at Γ too.", "Holes, whose edge lies at A: 1.18 mₑ in the ab plane and 15000 along c, with a harmonic mean of 1.76. Their band comes within 0.02 eV of that edge at Γ, where the gap counts as direct. Their density-of-states mass, with all bands and valleys, is 2.96 mₑ. Two bands meet at the edge, to within 5 meV.", "The gap of these bands, 0.80 eV, is well under HSE06's with spin–orbit coupling, 1.70, so a light band's mass is probably too light.", "The remaining notes are on the crystal's structure and ground state.", "The crystal's relaxation moved far from the starting structure."], "on_the_method": {"known_error": "These bands' gap is far from HSE06's, which our tests don't cover, and a light band's mass can then be off by a factor of two or more."}}, "run_times": {"this_property": ["r²SCAN+rVV10 single point with band energies, 6 runs (12 atoms, 144 k-points): from 8 s (bands at 43 k-points) to 94 s (bands at 320 k-points) on 16 vCPUs (Intel Xeon), summing to 3.1 min.", "r²SCAN+rVV10 single point with band energies (12 atoms, 144 k-points, bands at 1 k-point): 14 s on 4 vCPUs (Intel Xeon).", "BoltzTraP2, band interpolation and Boltzmann transport (12 atoms, 4 bands, 111 irreducible k-points): 15 s on 4 vCPUs (AMD EPYC).", "Together these used 52 vCPU-minutes."]}}